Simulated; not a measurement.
{"formula": "LaNiRhGaSb", "space_group": "P4/nmm", "property": "optical response and colour of a metal", "method": {"name": "r²SCAN", "program": "dft", "known_error": "In our tests on 21 metals, its reflectance near 633 nm missed the measured one by 4 percentage points in the median, but by 19 to 28 in copper, TiN and AuAl₂, and in an earlier test by 38 in VN."}, "notes": ["The spectrum is that of independent particles, without local fields or spin–orbit coupling. The free electrons' damping isn't calculated, but taken as 0.1 eV. The transitions between bands are smeared by 0.1 eV, and their lifetimes, which would smooth peaks and dips, are left out.", "A reflectance is a flat surface's at normal incidence, and the colour is that of its mirror reflection in daylight. They and ε are means over polarisations. The film is free-standing and has that mean ε, and the sunlight is AM1.5G. The sphere is far smaller than the wavelength, and a value for a range is a mean over photon energy. The dip is the lowest clear local minimum from 390 to 750 nm, and its place is only rough.", "r²SCAN misplaces the f levels of La, so the transitions from or to them are unreliable.", "The lowest plasmon is taken as the first energy at which ε₁ rises through zero with an ε₂ under 2, or under 5 if that zero is sharp. The strongest peak of energy loss can lie far higher. Over 8 eV ε₁ often grazes zero, so the plasmon can be many eV wide, and another zero could have counted. Its energy hasn't been tested against measurement."], "structure": {"origin_choice": 2, "cell": {"a": 4.315, "c": 10.354}, "sites": [["La", "2c", 0.25, 0.25, 0.2673], ["Ni", "2c", 0.25, 0.25, 0.6135], ["Rh", "2a", 0.75, 0.25, 0], ["Ga", "2b", 0.75, 0.25, 0.5], ["Sb", "2c", 0.25, 0.25, 0.8539]], "relaxed_in": "r²SCAN", "starting_structure": "a calculated one from the Open Quantum Materials Database"}, "values": {"unscreened_plasma_energy_of_free_electrons_eV": 3.47, "least_unscreened_plasma_energy_over_polarisations_eV": 2.6, "polarisation_of_plasmon_and_onset": "across c", "lowest_plasmon_eV": 13.89, "interband_onset_eV": null, "reflectance_percent": {"450 nm": 44, "550 nm": 47, "633 nm": 49, "650 nm": 49}, "permittivity_at_633_nm": {"ε1": 0.75, "ε2": 15}, "dip_in_reflectance": {"wavelength_nm": 480, "reflectance_percent": 42}, "interband_ε2": {"0.5 eV": 63, "0.75 eV": 33, "1 eV": 29, "1.25 eV": 23, "1.5 eV": 19, "2 eV": 15, "3 eV": 11, "5 eV": 8.4}, "colour_CIELAB": {"L*": 74, "a*": 3, "b*": 4, "C*": 5}, "sunlight_absorbed_by_an_opaque_piece_percent": 45, "daylight_through_a_10_nm_film_percent": 32, "width_of_hyperbolic_range_eV": 0.0, "absorption_of_a_small_sphere_in_water_um2_per_um3": {"400 to 700 nm": 19, "700 to 1350 nm": 6.8}, "mean_interband_ε2_from_800_to_2500_nm": 30}, "ground_state": {"method": "r²SCAN", "program": "dft", "energy_above_hull_meV_per_atom": 101, "magnetic_order": "none"}, "notes_on_the_results": {"notes": ["The free electrons' plasma energy is 3.47 eV (3.8 across c and 2.6 along c). The plasmon is given for light polarised across c, where the crystal conducts best. That polarisation's ε₁ first rises through zero at 1.73 eV, but with an ε₂ of 16 that is too damped to count as a plasmon. The lowest zero that is sharp, or has little loss, is the plasmon at 13.89 eV.", "Up to 8 eV, the mean ε₂ of the transitions between bands has local peaks of 10 at 4.3 eV and 8.1 at 6.1 eV. For light polarised across c, the ε₂ of the transitions between bands is already over 1 at 0.3 eV, the lowest energy that is looked at, so no onset is given. A clear window, in which it stays under 1 just above the plasmon, is looked for only where the plasmon lies under 5 eV.", "At 633 nm, by axis, ε is 3.1 + 16i across c and −3.9 + 13i along c. Depending on the polarisation, it reflects 47% across c and 53% along c, a contrast of 6 points.", "The absorption of a small sphere of it in water has no strong, clear peak between 0.5 and 5 eV, but rises to 59 μm² per μm³ by 5 eV. The sphere's plasmon needs ε₁ near −3.5 and a small ε₂.", "From 1.74 eV to 2.16 eV, ε₁ is negative for one polarisation and positive for another, and that is the widest of several such stretches. But to count as hyperbolic it has to be larger in size than ε₂ in both, and no such range is 0.05 eV wide. Within that stretch it comes nearest at 1.96 eV, where ε is 3.1 + 16i across c and −3.9 + 13i along c."]}, "run_times": {"this_property": ["r²SCAN single point with independent-particle optics (10 atoms, 294 k-points, 147-point k-mesh for the optics, 176 bands, k·p interpolation between the k-points): 2.3 min on 4 vCPUs (Intel Xeon)."]}}